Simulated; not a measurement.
{"formula": "Th3Au4", "space_group": "R-3", "property": "Bader charges", "method": {"name": "r²SCAN, with Bader's analysis of the density", "program": "our DFT code", "known_error": "In our tests on over 100 crystals, our DFT code's and VASP's mean charges of an element differed by 0.01 e in the median, and by about 0.3 e at most, in perchlorates, where our DFT code's match a calculation with all the electrons."}, "notes": ["Sites are numbered by element in the order of the structure's list, and are given only where an element's atoms differ by 0.05 e or more.", "A Bader charge is not an oxidation state: in a salt it's usually smaller, and in an alloy it also counts how the atoms share the space.", "Our own script averages the atoms' charges, and gives any maximum of the density on a bond between two like atoms of a non-metal or metalloid to those atoms.", "Electrons between the atoms, as in an electride, count as an atom's unless the density has a maximum there.", "The values leave out spin–orbit coupling."], "structure": {"cell": {"a": 13.795, "c": 6.293}, "sites": [["Th", "18f", 0.0455, 0.2108, 0.2384], ["Au", "3a", 0, 0, 0], ["Au", "3b", 0, 0, 0.5], ["Au", "18f", 0.0551, 0.447, 0.376]], "relaxed_in": "r²SCAN", "starting_structure": "a calculated one from the Materials Project"}, "values": {"mean_charges_e": {"Th": 1.83, "Au": -1.37}, "charges_of_unlike_sites_e": {"Au1": -1.49, "Au2": -1.22, "Au3": -1.38}, "mean_basin_volumes_Å3": {"Th": 22.4, "Au": 26.4}}, "ground_state": {"method": "r²SCAN", "program": "our DFT code", "energy_above_hull_meV_per_atom": 0, "magnetic_order": "none"}, "run_times": {"this_property": ["Our DFT code, r²SCAN single point with Bader charges (14 atoms, 320 k-points): 23 s on 16 vCPUs (AMD EPYC)."]}}